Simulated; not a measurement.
{"formula": "Sc3Mg2Ir", "space_group": "Cmmm", "property": "orbital make-up of the electronic states", "method": {"name": "r²SCAN, with Löwdin's projections of the states", "program": "our DFT code", "known_error": "In our tests on 61 crystals, our DFT code and VASP agreed within 0.05 eV on a centre and 1 point on a share nine times in ten, but another choice of orbitals often changes a share by 10 to 60% of itself, and typically moves a centre by 0.1 eV, or by 0.3 for an early metal's d and 0.7 for a metal's p."}, "notes": ["Our DFT code projects the states on free atoms' orbitals, made orthogonal by Löwdin's method, and our own script averages over energy, so counts and shares are approximate.", "A shell's centre is the mean energy of the middle 80% of its filled states, over all its element's atoms, and its marks are the means around their 10% and 90% points. Its count includes its share of the bonds, so a formally empty shell has one too.", "Energies are from the Fermi level, and states are counted down to −12 eV, or −17 for Sc 3d. A shell may have gaps between its marks, so its centre is a mean and needn't be a level. Weight in a distant band can pull a mark far out, and the centre too.", "Densities of states are of both spins, and are converged to about 5%, except beside narrow peaks and in dips. Those at the Fermi level are averaged over about 0.1 eV, so beside a steep edge they take in its tail.", "The rest of the states lies in shells that aren't named, such as most elements' outer s, or in no orbital, as between the atoms. Most metals' empty p shells aren't projected on, so their neighbours' counts and shares take in part of that weight.", "The d shell of Sc is wide enough to take in part of the neighbours' states, so its weight in the filled states and at the Fermi level can be too high.", "These states are calculated without spin–orbit coupling, which would split Ir 5d."], "structure": {"cell": {"a": 4.731, "b": 14.149, "c": 7.384}, "sites": [["Sc", "4k", 0, 0, 0.2767], ["Sc", "8n", 0, 0.3244, 0.2875], ["Mg", "2b", 0.5, 0, 0], ["Mg", "2c", 0.5, 0, 0.5], ["Mg", "4i", 0, 0.1656, 0], ["Ir", "4j", 0, 0.1585, 0.5]], "relaxed_in": "r²SCAN", "starting_structure": "a calculated one from the Alexandria database"}, "values": {"filled_shells": {"Sc 3d": {"electrons_per_atom": 2.0, "centre_eV": -1.81, "lower_mark_eV": -3.8, "upper_mark_eV": -0.3}, "Ir 5d": {"electrons_per_atom": 8.1, "centre_eV": -3.09, "lower_mark_eV": -3.9, "upper_mark_eV": -2.1}}, "states_at_the_fermi_level_per_eV_per_atom": 0.59, "mean_states_per_eV_per_atom_in_ranges_from_the_fermi_level": {"−1.5 to 0 eV": 0.6, "−0.3 to 0 eV": 0.5, "0 to 0.3 eV": 0.58, "0 to 1.5 eV": 1.11}, "shares_at_the_fermi_level_percent": {"Sc 3d": 61, "Ir 5d": 9, "the rest": 30}, "states_at_the_fermi_level_per_eV_per_atom_of_its_element": {"Sc 3d": 0.72, "Ir 5d": 0.33}}, "ground_state": {"method": "r²SCAN", "program": "our DFT code", "energy_above_hull_meV_per_atom": 29, "magnetic_order": "none"}, "notes_on_the_results": {"notes": ["Within 1.5 eV of the Fermi level the density of states, per eV and atom and averaged over about 0.1 eV, is highest (1.76) at +1.35 eV. Within 1.5 eV of the Fermi level it is lowest (0.37) at the lower end of that range."]}, "run_times": {"this_property": ["Our DFT code, r²SCAN single point with density of states (12 atoms, 320 k-points, 2,025-point k-mesh for the density of states): 45 s on 16 vCPUs (AMD EPYC)."]}}